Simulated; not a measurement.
{"formula": "GaAlCrF6", "space_group": "C2", "property": "dielectric response", "method": {"name": "r²SCAN+U (U = 1 eV on Cr) finite displacements for the vibrations and the Born charges, by forces and Berry phases, and HSE06 perturbation theory for the electronic permittivity, at 0 K, in its magnetic order", "program": "dft", "known_error": "In our tests of this method on magnetic insulators in which HSE06 gave a value, most of them with a U, the electronic permittivity was typically 5% from the measured one (12 crystals, whose mean errors reached 10%), and the static one typically 7% (15, many measured at room temperature, whose mean errors reached 21%)."}, "notes": ["Perturbation theory here doesn't take r²SCAN with spin, so the electronic permittivity is HSE06's, on the same structure.", "The indices and the reflectance, at normal incidence, hold well below the gap and above the vibrations, and the polarisability is by Clausius and Mossotti's relation. A single permittivity is a mean over directions, and the single index and the reflectance follow from the mean electronic permittivity. The principal indices are listed lowest first, and the birefringence is their spread.", "Tensors have x along a and y in the plane of a and b, and a Born tensor is that of the atom at its site's listed position, with a row for each direction of the field. An element's sites are numbered in the structure's order.", "The listed frequencies are harmonic, at Γ and transverse, with each degenerate set given once. Stability away from Γ wasn't calculated.", "The static permittivity is for a cell that keeps its shape, so it leaves out any part from a piezoelectric strain.", "The remaining notes are on the crystal's structure and ground state.", "In our tests on five chlorides and bromides, the gap in r²SCAN with a U was up to 1.5 eV too narrow. We have tested no fluoride, whose gap may be several eV too narrow.", "r²SCAN+U can choose the wrong magnetic order, or give one to a crystal that really has none."], "caution": "The crystal's structure or ground state is in some doubt; see the notes after the results.", "structure": {"cell": {"a": 5.582, "b": 8.828, "c": 5.471, "beta": 90.83}, "sites": [["Ga", "2a", 0, 0, 0], ["Al", "2b", 0, 0.3118, 0.5], ["Cr", "2b", 0, 0.6501, 0.5], ["F", "4c", 0.1147, 0.4693, 0.6887], ["F", "4c", 0.1252, 0.176, 0.7085], ["F", "4c", 0.215, 0.8043, 0.6592]], "relaxed_in": "r²SCAN+U (U = 1 eV on Cr)", "starting_structure": "a calculated one from the Alexandria database"}, "values": {"static_permittivity": 11.9, "electronic_permittivity": 2.3, "ionic_permittivity": 9.55, "refractive_index": 1.52, "principal_refractive_indices": [1.509, 1.52, 1.521], "birefringence": 0.013, "reflectance_below_the_gap": 0.042, "electronic_polarisability_Å3_per_formula_unit": 9.73, "static_permittivity_tensor": [[9.81, 0, -5.19], [0, 7.02, 0], [-5.19, 0, 18.7]], "electronic_permittivity_tensor": [[2.29, 0, -0.02], [0, 2.31, 0], [-0.02, 0, 2.3]], "born_charges_e": [{"site": "Ga", "mean": 1.69, "tensor": [[1.31, 0, -0.17], [0, 1.61, 0], [-0.17, 0, 2.17]]}, {"site": "Al", "mean": 3.0, "tensor": [[3.08, 0, -0.06], [0, 3.22, 0], [0.1, 0, 2.69]]}, {"site": "Cr", "mean": 2.19, "tensor": [[2.35, 0, 0.14], [0, 2.46, 0], [0.05, 0, 1.75]]}, {"site": "F1", "mean": -1.11, "tensor": [[-1.01, -0.05, -0.39], [0, -1.29, 0.02], [-0.42, 0.1, -1.02]]}, {"site": "F2", "mean": -1.22, "tensor": [[-1.06, -0.08, 0.28], [-0.06, -1.27, 0.62], [0.27, 0.64, -1.33]]}, {"site": "F3", "mean": -1.12, "tensor": [[-1.3, -0.16, 0.16], [-0.15, -1.09, -0.33], [0.16, -0.31, -0.96]]}], "infrared_active_frequencies_cm-1": [69, 76, 89, 95, 115, 134, 145, 193, 226, 247, 288, 288, 338, 339, 356, 379, 382, 435, 465, 467, 520, 539, 565, 575], "permittivity_that_each_adds": [4.38, 1.88, 0.91, 0.12, 0.36, 0.02, 0.47, 0.0, 0.07, 0.09, 0.14, 0.09, 0.0, 0.0, 0.04, 0.05, 0.0, 0.13, 0.12, 0.12, 0.0, 0.2, 0.19, 0.16], "other_optical_frequencies_cm-1": [], "highest_polar_longitudinal_frequency_cm-1": 663}, "ground_state": {"method": "r²SCAN+U", "program": "dft", "energy_above_hull_meV_per_atom": 162, "magnetic_order": "ferromagnetic", "kind_of_order_is_decided_in_this_method": false}, "notes_on_the_results": {"notes": ["Of the 9.55 that the ions add to the mean permittivity, 4.38 comes from the vibration at 69 cm⁻¹ (kinetic energy 68% Ga and 24% F), 1.88 from that at 76 cm⁻¹ (71% Ga and 22% F) and 0.91 from that at 89 cm⁻¹ (71% Ga and 19% F). The polar vibrations' mean frequency, weighted by what each adds and taken over inverse squares, is 82 cm⁻¹.", "The lowest optical vibration's kinetic energy is 68% Ga and 24% F, and the highest one's 52% Al and 46% F.", "For comparison, the crystal was relaxed again and calculated wholly in PBEsol, with a U of 2.8 eV on Cr. Its volume there is 0.8% smaller. Its gap on the k-mesh is then 2.55 eV. That gives a mean electronic permittivity of 2.51 and a static one of 10.4, with the lowest vibration at 73 cm⁻¹. That relaxation, and any run in PBEsol with phonons or Berry phases, count in this record's times, but not in its values.", "The remaining notes are on the crystal's structure and ground state.", "The magnetic order is undecided, since the lowest states are too close to rank with confidence.", "The gap depends on the order: in r²SCAN+U and on the same k-points, another state, with opposed spins and no net moment, has a gap that is 0.07 eV wider."]}, "run_times": {"this_property": ["r²SCAN+U finite-difference Γ-point phonons with their ground state (9 atoms, 5×5×5 k-mesh, spin-polarised): 2.8 min on 16 vCPUs (Intel Xeon).", "r²SCAN+U single point with Berry-phase polarisation, 7 runs (9 atoms, 6×6×6 k-mesh, spin-polarised): 35 to 56 s each on 4 vCPUs (Intel Xeon), summing to 5.0 min.", "r²SCAN+U single point with Berry-phase polarisation, 24 runs (9 atoms, 6×6×6 k-mesh, spin-polarised): 11 to 34 s each on 16 vCPUs (Intel Xeon), summing to 8.6 min.", "HSE06 single point (9 atoms, 32 k-points, spin-polarised): 52 s on 16 vCPUs (Intel Xeon).", "HSE06 DFPT permittivity and Born charges with their ground state (9 atoms, 32 k-points, further k-points of its own for the field's response, spin-polarised): 2.4 min on 16 vCPUs (Intel Xeon).", "PBEsol+U single point, 4 runs (9 atoms, spin-polarised): from 9 s (45 k-points, light settings) to 14 s (72 k-points) on 4 vCPUs (Intel Xeon), summing to 48 s.", "PBEsol+U search for the lowest filling of the orbitals, 2 runs (9 atoms, 3×3×3 k-mesh, spin-polarised, light settings): 7 to 8 s each on 4 vCPUs (Intel Xeon).", "PBEsol+U relaxation (9 atoms, 72 k-points, spin-polarised, 8 steps): 33 s on 4 vCPUs (Intel Xeon).", "PBEsol+U relaxation (9 atoms, 300 k-points, spin-polarised, 2 steps): 16 s on 16 vCPUs (Intel Xeon).", "PBEsol+U single point with band energies (9 atoms, 300 k-points, bands at 135 k-points, spin-polarised): 18 s on 16 vCPUs (Intel Xeon).", "PBEsol+U single point with band energies (9 atoms, 300 k-points, bands at 22 k-points, spin-polarised): 53 s on 4 vCPUs (Intel Xeon).", "PBEsol+U DFPT Γ-point phonons, permittivity and Born charges with their ground state (9 atoms, 5×5×5 k-mesh, further k-points of its own for the field's response, spin-polarised): 65 s on 16 vCPUs (Intel Xeon).", "Together these used 4.8 vCPU-hours."]}}